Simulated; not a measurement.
{"material": "amorphous SiO₂/largely crystalline HfO₂ with an oxide layer of 50% Lu and 50% Pm", "family": "dipole layers between amorphous silica and largely crystalline hafnia", "design": {"dopant": "Lu", "codopant": "Pm", "share": 50}, "added_cations_1e14_per_cm2": {"Lu": 3.63, "Pm": 3.63}, "method": "Learned potentials made this structure. NEP89 quenched the two films, and PET-MAD relaxed them, and then, with every mass set to 25 u, melted the middle of the stack at 5000 K, held it at 3200 K for 4.5 ps, cooled it to 1400 K in 9 ps and then to 100 K, and relaxed it. r²SCAN in our DFT code at 500 eV (PAW, Γ point, dipole correction) then relaxed it for up to 12 steps, towards 0.12 eV/Å. Atoms tagged 0 stayed where the potentials put them, and those tagged 2 moved as one body. The undoped stacks' and crystalline oxides' values were calculated beforehand in our DFT code, with the same PAW files. A threshold shift is the vacuum step of a blank, which is the same stack with a layer of HfO₂, less this stack's. The learned potential is poor for open 4f shells, so it melted La in place of Pm, and only the DFT relaxation tells the two apart. There Pm is trivalent, with its 4f electrons held in the core, so their levels are left out of the gap.", "check_against_measurements": "This method missed its check: for six elements, differences between mean shifts were 0.32 V off, where 0.25 was allowed and predicting no change gives 0.44. That supports a large change's direction, and not its size. The other quantities are unchecked. No measured shift was compared for Lu. No measured shift was compared for Pm.", "limits": "There is no silicon channel, gate metal or fixed charge, and the layer was put at the interface by hand. The potentials have no explicit long-range electrostatics. PET-MAD's energies favour large dipoles more than r²SCAN's do, so it probably exaggerates differences between layers. The slab's free faces can set its gap. The melt's height is fixed by an assumed volume for each oxide, which the added thickness mostly repeats.", "note": "This is one small glass. Its step scatters from glass to glass by 0.6 to 1.2 V, depending on the layer, so only the mean of many is a prediction. A state's shares are as our DFT code divides it among the atoms, and another division would give other shares.", "caution": "Some of these results are doubtful; see the notes after them.", "zero_of_the_shifts": "The blank only adds HfO₂ to HfO₂, which should shift nothing, yet its vacuum step lies 0.26 ± 0.05 V from that of the stack with no layer, for an unknown cause. So the zero of these shifts is unsure by about that much, and those from the blank were mostly more negative than the measured ones.", "threshold_shift_of_all_cells_V": {"mean": -0.48, "standard_error": 0.073, "cells": 127, "mean_from_the_stack_with_no_layer": -0.215}, "r2SCAN": {"vacuum_step_hafnia_less_silica_eV": -1.432, "slab_gap_eV": 3.68, "highest_filled_state_shares": {"Si": 0.03, "O": 0.84, "Hf": 0.0, "Lu": 0.12, "Pm": 0.01}, "lowest_empty_state_shares": {"Si": 0.0, "O": 0.49, "Hf": 0.37, "Lu": 0.13, "Pm": 0.02}, "threshold_shift_V": -0.048, "largest_force_left_eV_per_angstrom": 0.104, "dopants": {"Lu": {"effective_coordination_number": 4.57, "oxygen_bond_angstrom": 2.174, "share_of_its_oxygens_on_Si": 0.68, "share_of_its_oxygens_on_Hf": 0.42}, "Pm": {"effective_coordination_number": 5.33, "oxygen_bond_angstrom": 2.368, "share_of_its_oxygens_on_Si": 0.44, "share_of_its_oxygens_on_Hf": 0.61}}, "Si_O_Si_bridges": 38, "oxygens_on_one_Si": 20, "O_O_bonds": 0}, "structure_from_the_learned_potentials": {"cell_angstrom": [10.5, 10.5, 29.0], "elements": "Si O Si O O O O O O Si O O Si O O O Si O O O Si O O O Si O O O O O Si O Si Si Si Si Si Si O O O O O Si Si O O O Si O O Si O Si Si O O Si O Si O O O O Si O O O O O Si O O Hf O O O O O O O O Hf Hf O Hf O O Hf O O O O O O O O O Hf Hf Hf Hf Hf Hf Hf O Hf O O O O O Hf Hf Hf Hf O O O Hf O O O Hf O O O Hf O O O O O Hf Hf O O O O Hf O Hf O O O O Lu O Lu O O Lu O Pm O Pm O Lu O O Pm Pm O O", "tags": "00101001100001000111111100000101000011100011011011010110011001000110111021122122111211212121211222121211122111121121221122221122221212211212122111111111111111111111", "positions_angstrom": [[4.132, 8.754, 5.824], [2.688, 8.373, 5.122], [0.35, 2.676, 11.155], [7.721, 10.191, 6.185], [2.982, 0.14, 10.567], [3.812, 10.216, 6.431], [1.936, 1.716, 5.942], [0.67, 0.266, 9.331], [8.213, 3.277, 14.567], [5.612, 3.394, 6.535], [0.353, 2.418, 8.032], [10.269, 0.332, 6.538], [8.254, 7.881, 8.359], [9.56, 2.851, 10.176], [8.756, 3.938, 7.794], [3.432, 5.638, 8.242], [9.342, 2.672, 8.625], [3.317, 8.841, 12.36], [0.758, 4.105, 11.686], [6.847, 2.248, 10.117], [6.758, 2.821, 13.931], [8.003, 7.444, 9.866], [9.687, 5.861, 10.812], [1.517, 6.22, 9.979], [0.407, 1.832, 6.493], [3.043, 1.366, 8.211], [9.001, 9.326, 8.342], [4.945, 4.82, 6.112], [0.233, 7.231, 5.443], [5.62, 3.887, 13.474], [9.237, 6.753, 5.882], [3.469, 7.9, 9.752], [8.638, 3.799, 6.167], [2.546, 6.866, 8.867], [3.883, 5.871, 6.687], [1.753, 7.31, 5.969], [0.712, 5.695, 11.311], [10.424, 1.399, 17.356], [1.822, 2.314, 10.47], [9.83, 2.774, 5.666], [2.514, 5.866, 5.792], [5.71, 3.415, 8.14], [2.653, 0.819, 13.045], [2.33, 10.08, 11.986], [7.04, 8.724, 5.966], [7.545, 2.155, 12.657], [10.291, 1.551, 12.17], [8.46, 1.379, 8.147], [6.096, 3.648, 9.716], [7.74, 10.489, 11.278], [4.424, 7.41, 6.712], [1.699, 5.162, 14.029], [5.634, 8.903, 5.161], [8.078, 6.016, 10.737], [6.834, 1.304, 11.431], [9.16, 6.843, 7.505], [8.917, 5.226, 5.454], [2.093, 0.973, 9.488], [1.189, 6.192, 12.791], [3.354, 1.25, 6.643], [6.888, 8.104, 7.487], [2.727, 3.949, 13.526], [7.098, 3.296, 5.87], [4.581, 2.198, 6.131], [8.854, 0.055, 7.297], [0.842, 9.515, 11.866], [5.545, 8.071, 11.743], [1.863, 7.658, 7.589], [7.546, 6.132, 12.21], [7.175, 4.896, 9.918], [3.999, 7.732, 11.308], [8.114, 7.74, 5.219], [9.236, 1.581, 23.824], [9.467, 1.379, 14.153], [10.482, 5.29, 19.853], [6.427, 1.578, 23.874], [9.236, 5.083, 23.822], [8.123, 8.585, 20.27], [1.497, 3.33, 22.062], [3.992, 8.579, 23.825], [0.27, 2.399, 18.609], [2.988, 2.269, 15.897], [4.38, 6.615, 19.516], [0.031, 10.328, 23.451], [8.622, 3.94, 17.874], [6.646, 4.664, 18.285], [3.987, 1.586, 23.82], [7.584, 6.608, 18.138], [7.864, 1.58, 22.351], [5.497, 6.942, 14.638], [4.028, 6.829, 21.865], [6.648, 0.152, 19.028], [9.242, 8.581, 23.825], [3.844, 9.934, 18.332], [10.023, 2.253, 16.024], [3.984, 5.083, 23.826], [6.426, 5.079, 23.875], [4.021, 3.336, 21.865], [9.113, 4.494, 15.861], [5.281, 6.83, 23.451], [6.911, 6.914, 16.177], [2.615, 5.081, 22.349], [9.49, 3.511, 19.707], [8.82, 6.792, 19.647], [1.375, 6.82, 19.683], [6.747, 3.33, 22.062], [0.034, 6.83, 23.446], [5.359, 4.97, 19.902], [5.44, 8.183, 19.98], [8.331, 1.797, 20.252], [6.772, 4.766, 16.231], [9.273, 3.329, 21.868], [2.318, 0.641, 15.138], [5.033, 10.016, 19.869], [7.864, 5.08, 22.351], [8.746, 10.43, 19.666], [9.276, 10.328, 21.867], [1.177, 5.08, 23.872], [8.704, 6.394, 15.571], [2.001, 10.449, 19.145], [1.176, 1.579, 23.878], [6.433, 8.581, 23.876], [6.75, 10.329, 22.059], [5.276, 3.33, 23.449], [5.147, 6.268, 17.576], [2.926, 1.451, 20.127], [6.752, 6.831, 22.064], [5.284, 10.328, 23.449], [1.5, 10.33, 22.063], [4.026, 10.327, 21.868], [2.409, 8.598, 20.244], [9.276, 6.831, 21.865], [5.217, 3.201, 18.009], [2.619, 8.581, 22.351], [2.613, 1.58, 22.352], [3.717, 9.736, 15.112], [2.755, 5.207, 20.199], [1.503, 6.832, 22.057], [0.371, 4.648, 14.86], [0.027, 3.329, 23.451], [0.178, 10.282, 19.664], [7.868, 8.58, 22.352], [1.183, 8.578, 23.874], [10.367, 7.656, 18.796], [8.011, 0.215, 14.587], [1.303, 0.455, 17.225], [3.884, 3.398, 19.681], [5.898, 1.932, 14.977], [9.769, 10.116, 10.723], [2.675, 5.94, 15.107], [9.069, 0.51, 17.689], [3.691, 2.686, 12.056], [3.788, 6.23, 11.782], [5.64, 9.553, 13.525], [2.718, 6.899, 18.256], [3.638, 7.703, 16.195], [0.459, 0.231, 14.616], [5.593, 5.934, 12.773], [5.342, 1.06, 12.062], [6.36, 8.869, 16.172], [6.823, 0.512, 16.655], [4.329, 3.95, 15.68], [4.827, 3.775, 10.678], [7.938, 4.921, 20.175]]}, "structure_after_r2SCAN": {"cell_angstrom": [10.5, 10.5, 29.0], "elements": "Si O Si O O O O O O Si O O Si O O O Si O O O Si O O O Si O O O O O Si O Si Si Si Si Si Si O O O O O Si Si O O O Si O O Si O Si Si O O Si O Si O O O O Si O O O O O Si O O Hf O O O O O O O O Hf Hf O Hf O O Hf O O O O O O O O O Hf Hf Hf Hf Hf Hf Hf O Hf O O O O O Hf Hf Hf Hf O O O Hf O O O Hf O O O Hf O O O O O Hf Hf O O O O Hf O Hf O O O O Lu O Lu O O Lu O Pm O Pm O Lu O O Pm Pm O O", "tags": "00101001100001000111111100000101000011100011011011010110011001000110111021122122111211212121211222121211122111121121221122221122221212211212122111111111111111111111", "positions_angstrom": [[4.132, 8.754, 5.824], [2.688, 8.373, 5.122], [0.392, 2.677, 11.09], [7.721, 10.191, 6.185], [3.035, 0.158, 10.52], [3.812, 10.216, 6.431], [1.936, 1.716, 5.942], [0.698, 0.24, 9.305], [8.393, 3.308, 14.337], [5.612, 3.394, 6.535], [0.353, 2.418, 8.032], [10.269, 0.332, 6.538], [8.254, 7.881, 8.359], [9.57, 2.893, 10.167], [8.756, 3.938, 7.794], [3.432, 5.638, 8.242], [9.342, 2.672, 8.625], [3.466, 8.854, 12.275], [0.774, 4.092, 11.682], [6.825, 2.191, 10.082], [6.917, 2.762, 13.864], [8.038, 7.42, 9.862], [9.723, 5.88, 10.852], [1.503, 6.227, 9.953], [0.407, 1.832, 6.493], [3.043, 1.366, 8.211], [9.001, 9.326, 8.342], [4.945, 4.82, 6.112], [0.233, 7.231, 5.443], [5.685, 3.723, 13.406], [9.237, 6.753, 5.882], [3.464, 7.955, 9.668], [8.638, 3.799, 6.167], [2.546, 6.866, 8.867], [3.883, 5.871, 6.687], [1.753, 7.31, 5.969], [0.756, 5.686, 11.311], [10.559, 1.438, 17.154], [1.854, 2.335, 10.397], [9.83, 2.774, 5.666], [2.514, 5.866, 5.792], [5.71, 3.415, 8.14], [2.722, 0.796, 12.964], [2.416, 10.053, 11.927], [7.04, 8.724, 5.966], [7.61, 2.057, 12.565], [10.392, 1.482, 12.049], [8.46, 1.379, 8.147], [6.156, 3.633, 9.7], [7.798, 10.407, 11.152], [4.424, 7.41, 6.712], [1.85, 5.116, 13.934], [5.634, 8.903, 5.161], [8.12, 5.997, 10.738], [6.886, 1.202, 11.367], [9.16, 6.843, 7.505], [8.917, 5.226, 5.454], [2.105, 0.969, 9.467], [1.281, 6.187, 12.769], [3.354, 1.25, 6.643], [6.888, 8.104, 7.487], [2.896, 3.963, 13.368], [7.098, 3.296, 5.87], [4.581, 2.198, 6.131], [8.854, 0.055, 7.297], [0.96, 9.422, 11.811], [5.61, 7.94, 11.552], [1.863, 7.658, 7.589], [7.534, 6.071, 12.194], [7.251, 4.864, 9.885], [4.041, 7.721, 11.184], [8.114, 7.74, 5.219], [9.384, 1.709, 23.56], [9.648, 1.36, 14.021], [10.607, 5.393, 19.555], [6.575, 1.707, 23.61], [9.385, 5.211, 23.558], [8.27, 8.693, 20.0], [1.645, 3.458, 21.799], [4.14, 8.708, 23.561], [0.375, 2.434, 18.417], [3.221, 2.21, 15.629], [4.505, 6.779, 19.26], [0.179, 10.456, 23.187], [8.714, 3.987, 17.656], [6.749, 4.775, 18.066], [4.135, 1.714, 23.556], [7.751, 6.672, 17.804], [8.012, 1.709, 22.088], [5.486, 6.73, 14.397], [4.176, 6.957, 21.602], [6.829, 0.213, 18.704], [9.39, 8.71, 23.561], [3.994, 10.072, 18.136], [10.168, 2.304, 15.846], [4.132, 5.212, 23.562], [6.574, 5.207, 23.612], [4.17, 3.465, 21.602], [9.266, 4.485, 15.654], [5.429, 6.958, 23.187], [7.047, 6.851, 15.81], [2.763, 5.209, 22.086], [9.613, 3.621, 19.456], [8.939, 6.903, 19.349], [1.496, 6.946, 19.377], [6.895, 3.458, 21.798], [0.182, 6.958, 23.183], [5.477, 5.132, 19.675], [5.582, 8.33, 19.757], [8.448, 1.902, 20.002], [6.857, 4.776, 16.006], [9.421, 3.457, 21.604], [2.483, 0.559, 15.055], [5.226, 10.167, 19.624], [8.012, 5.209, 22.087], [8.902, 10.536, 19.421], [9.424, 10.457, 21.603], [1.325, 5.209, 23.609], [8.846, 6.359, 15.255], [2.155, 10.559, 18.946], [1.324, 1.707, 23.614], [6.581, 8.71, 23.613], [6.898, 10.457, 21.795], [5.424, 3.459, 23.185], [5.304, 6.406, 17.353], [3.036, 1.607, 19.904], [6.9, 6.96, 21.801], [5.432, 10.457, 23.186], [1.648, 10.459, 21.799], [4.174, 10.455, 21.604], [2.554, 8.677, 19.991], [9.424, 6.96, 21.601], [5.233, 3.402, 17.757], [2.767, 8.71, 22.087], [2.761, 1.709, 22.088], [3.848, 9.627, 14.927], [2.867, 5.361, 19.932], [1.651, 6.96, 21.793], [0.538, 4.572, 14.736], [0.175, 3.457, 23.187], [0.323, 10.291, 19.403], [8.016, 8.709, 22.088], [1.331, 8.707, 23.61], [10.476, 7.739, 18.485], [8.23, 0.171, 14.432], [1.458, 0.531, 17.044], [3.96, 3.557, 19.426], [6.18, 1.955, 15.054], [9.845, 10.008, 10.69], [2.818, 5.81, 15.065], [9.214, 0.522, 17.43], [3.797, 2.575, 12.027], [3.704, 6.245, 11.63], [5.675, 9.351, 13.342], [2.85, 7.051, 17.967], [3.829, 7.589, 15.922], [0.608, 0.22, 14.523], [5.522, 5.698, 12.481], [5.421, 0.906, 12.034], [6.461, 8.802, 15.662], [7.056, 0.329, 16.369], [4.523, 3.931, 15.501], [4.949, 3.849, 10.74], [8.062, 5.044, 19.918]]}, "notes_on_the_results": {"known_limit": "Where our DFT code holds a lanthanide's 4f shell in the core, it uses pslibrary's PAW files with an added f projector. That projector was set by agreement with VASP, so a repeat in VASP isn't wholly independent. "}, "run_times": ["melt and quench of 2 cells with the learned potential PET-MAD, 64 runs (164 atoms): 2,799 to 5,466 s each on 4 vCPUs (AMD EPYC, Intel Xeon).", "r²SCAN relaxation in our DFT code, 128 runs (164 atoms): 192 to 1,588 s each on 16 vCPUs (AMD EPYC, Intel Xeon).", "HSE06 single point in our DFT code, 4 runs (164 atoms): 889 to 1,066 s each on 16 vCPUs (Intel Xeon)."]}